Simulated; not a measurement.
{"subject": "Diffusion of one Ir adatom on monolayer MoS₂ under 3% of biaxial tension", "series": ["Adatoms on monolayer MoS₂ under 3% of biaxial tension, in which the adatom changes", "Ir adatoms on monolayer MoS₂, under strain, in which the biaxial strain changes"], "substrate": "The cell has Mo₁₆S₃₂ and one adatom, in 13.07 × 13.07 Å at 60°, and is 18.6 Å high. The sheet is free-standing, with no atom held, and its unstrained r²SCAN+rVV10 lattice constant is 3.172 Å. The clean slab was relaxed in each semilocal method, also from one random shake, which found nothing lower by over 0.02 eV.", "method": {"r²SCAN+rVV10": "Plane-wave PAW in the DFT code, with a cutoff of 570 eV (the middle of a smooth one), 2 × 2 k-points centred on Γ, Gaussian smearing of 0.01 eV extrapolated to zero, and a dipole correction. Spin is collinear, with a free moment. Each site and saddle is converged to 0.03 eV/Å on DFT's own forces, and each saddle's DFT curvature along its path is negative or nearly zero, unless a doubt says otherwise. Forces had an SCF tolerance of 1e-6 eV an atom, which is looser than the default. Each energy had the default, and the program's search for lower electronic states.", "rev-vdW-DF2": "Converged in the same way at its own lattice constant (-0.1%), with a cutoff of 420 eV. r²SCAN+rVV10's points didn't give its barriers, so it had a search of its own, from those paths.", "PBEsol": "Converged in the same way at its own lattice constant (-1.0%), with a cutoff of 420 eV. r²SCAN+rVV10's points didn't give its barriers, so it had a search of its own, from those paths.", "HSE06+D3(BJ)": "Single points on r²SCAN+rVV10's structures, at 420 eV, with the search for lower electronic states. D3 has its published weights, under which its coefficients can jump along a path, so the barriers are HSE06's without it. Only each route's highest saddle was repeated.", "search": "The learned potential PET-MAD-S v1.6.0, corrected to this case's 62 r²SCAN+rVV10 points, proposed the structures. From 6 unlike places it found 5 sites and traced 7 paths between sites. Exchange with the surface's atoms isn't covered. Every energy here is DFT's, but which sites a saddle joins, and the stability of each point in other directions, rest on that corrected potential.", "left_out": "The energies have no zero-point or thermal part, and no spin–orbit coupling. The cell is neutral, and the surface has no defects but those named."}, "known_errors": ["Against 87 measured barriers on flat faces, mostly of metals, r²SCAN+rVV10's median error is 26% (0.08 eV), more often too high than too low, which misses our mark of 20%. Between cases that share an adatom or a substrate and differ by over 0.1 eV, it has the right order in 169 of 186 pairs, with a mean error of 47% of the mean difference. The measurements have errors too, and those of different laboratories sometimes differ severalfold. Only 9 of them aren't on metals (Ge(001), Si(001), TiO2(110), graphene), and there the median error is 31% (0.09 eV), or 26% in PBEsol.", "Against 26 measured adsorption energies of metal atoms, nearly all on metals, r²SCAN+rVV10's median error is 26% (0.53 eV; always guessing the measured median gives 15%), and it binds too strongly in 21. That misses our mark of 10%.", "A harder search from other starts, begun on another potential, was made for 10 random cases of this sort. It changed 1 of 8 barriers by over 0.03 eV (+0.03 eV), and 1 more had a value in only one of the searches. Rearranged structures are only met by chance, and it met one over 0.1 eV below the usual search's lowest in none of those cases. In one its lowest site was 0.4 eV (15%) higher.", "In 5 random cases on sheets, a wider cell changed barriers by a mean of 0.01 eV (2% of their mean size) and at most 0.02 eV, and adsorption energies by a mean of 0.03 eV (1% of their mean size) and at most 0.08 eV. In 1 case the larger cell gave no barrier."], "meanings": "An adsorption energy is from the clean slab and the free atom, and is negative where the atom binds. A barrier for hopping is the highest saddle on the lowest route that was found from the adatom's lowest site to a copy of it, less that site's energy. A structure counts as rearranged, and not as a site, if an atom of the slab has left its place, or if the adatom lies over 2 Å below where it would touch the slab from above (by covalent radii).", "energies_eV": {"barrier for hopping, in the easiest direction": {"r²SCAN+rVV10": 0.577, "rev-vdW-DF2": 0.581, "PBEsol": 0.652, "HSE06": 0.644}, "adsorption energy": {"r²SCAN+rVV10": -3.389, "rev-vdW-DF2": -3.642, "PBEsol": -4.278, "HSE06+D3(BJ)": -3.327}}, "agreement_between_methods": ["The barrier for hopping spans 0.075 eV among these 4 methods, or 12% of their mean size.", "The adsorption energy spans 0.951 eV among these 4 methods, or 26% of their mean size.", "They agree on the sign of each energy that more than one of them gives."], "rates_per_second": {"about": "At 25, 100, 250 and 400 °C, for crossing one copy of that saddle from the site that its barrier counts from, by transition-state theory with no tunnelling or recrossing. The prefactors haven't been checked against measurements, and an error of 0.1 eV in a barrier changes a rate 49-fold at 25 °C and 5.6-fold at 400 °C.", "hopping, in the easiest direction": {"prefactor": "6.2e12, 7.8e12, 1.1e13, 1.4e13 (assumed to be kT/h, so these rates may be tenfold off or more)", "r²SCAN+rVV10": "1.1e3, 1.3e5, 3.0e7, 6.7e8", "rev-vdW-DF2": "9.4e2, 1.1e5, 2.8e7, 6.3e8", "PBEsol": "5.9e1, 1.2e4, 5.7e6, 1.8e8", "HSE06": "8.1e1, 1.6e4, 6.8e6, 2.1e8", "fastest_over_slowest": "19, 10, 5.3, 3.6"}}, "routes_in_r²SCAN+rVV10": {"barrier for hopping, in the easiest direction": "Routes of this height span the whole plane. On the corrected potential one of them has 5 moves, of 2.1, 0.7, 0.3, 0.3 and 0.7 Å, and advances by (1.6, 2.8) Å."}, "sites_and_saddles_in_r²SCAN+rVV10": {"lowest site": {"nearest_neighbours_A": "1 Mo at 2.23", "height_over_the_clean_slab's_outermost_atom_A": -0.03, "most_displaced_atom_of_the_slab": "S, by 0.72 Å", "adatom's_Bader_charge_e": -0.08, "adatom's_Hirshfeld_moment_muB": 0.26, "cell's_moment_muB": 1.0, "highest_filled_and_lowest_empty_level_at_the_sampled_k_points_from_the_vacuum_eV": {"r²SCAN+rVV10": [-5.62, -5.06], "HSE06+D3(BJ)": [-5.92, -4.84]}, "atoms_around_the_adatom_A": "Ir 0.00 0.00 0.00; Mo 0.00 -1.42 -1.71; S -2.21 -0.03 0.40; S 2.21 -0.03 0.40; S 0.00 2.64 0.16; Mo -1.80 1.70 -1.31; Mo 1.80 1.70 -1.31; S 0.00 -3.18 -0.10; S -1.70 -0.23 -2.92; S 1.70 -0.23 -2.92; S 0.00 2.49 -2.83; Mo -3.34 -1.20 -1.46; Mo 3.34 -1.20 -1.46"}, "saddle of the hop": {"energy_over_the_lowest_site_eV": 0.577, "nearest_neighbours_A": "1 S at 2.17, 1 S at 2.30, 1 Mo at 2.34", "height_over_the_clean_slab's_outermost_atom_A": 0.51, "most_displaced_atom_of_the_slab": "S, by 0.80 Å", "adatom's_Bader_charge_e": 0.08, "adatom's_Hirshfeld_moment_muB": 0.34, "cell's_moment_muB": 1.0, "highest_filled_and_lowest_empty_level_at_the_sampled_k_points_from_the_vacuum_eV": {"r²SCAN+rVV10": [-5.57, -5.14], "HSE06+D3(BJ)": [-5.81, -4.87]}, "adatom's_rough_share_of_the_motion_along_the_path": 0.42, "atoms_around_the_adatom_A": "Ir 0.00 0.00 0.00; S -1.98 0.87 -0.04; S 2.15 0.73 -0.36; Mo 0.39 -0.52 -2.24; S 0.28 -2.30 -0.56; Mo -1.42 2.53 -1.89; S 0.27 3.48 -0.45; Mo -3.10 -0.33 -1.95; S -1.38 0.60 -3.39; Mo 1.91 2.52 -1.99; S -3.03 -2.24 -0.50; Mo -1.39 -3.18 -2.06; Mo 3.55 -0.33 -2.09; S 1.93 0.66 -3.61"}, "other site 1": {"energy_over_the_lowest_site_eV": 0.011, "place": "the site above Mo", "nearest_neighbours_A": "1 S at 2.23, 2 S at 2.24, 1 Mo at 2.64", "height_over_the_clean_slab's_outermost_atom_A": 1.1, "most_displaced_atom_of_the_slab": "S, by 0.18 Å", "adatom's_Bader_charge_e": 0.19, "adatom's_Hirshfeld_moment_muB": 0.54, "cell's_moment_muB": 1.0, "highest_filled_and_lowest_empty_level_at_the_sampled_k_points_from_the_vacuum_eV": {"r²SCAN+rVV10": [-5.48, -5.16]}, "atoms_around_the_adatom_A": "Ir 0.00 0.00 0.00; S 0.00 -2.02 -0.96; S -1.74 0.95 -1.04; S 1.74 0.95 -1.05; Mo 0.00 0.03 -2.64; S 0.00 3.75 -1.11; S -3.28 -1.90 -1.10; S 3.29 -1.90 -1.10; Mo -1.64 2.82 -2.62; Mo 1.65 2.82 -2.62"}, "other site 2": {"energy_over_the_lowest_site_eV": 0.238, "nearest_neighbours_A": "1 S at 2.11, 2 S at 2.34, 2 Mo at 2.67", "height_over_the_clean_slab's_outermost_atom_A": 0.46, "most_displaced_atom_of_the_slab": "S, by 1.09 Å, with its neighbours 1 Ir at 2.11, 1 Mo at 2.51 Å", "adatom's_Bader_charge_e": -0.01, "adatom's_Hirshfeld_moment_muB": 0.27, "cell's_moment_muB": 1.0, "highest_filled_and_lowest_empty_level_at_the_sampled_k_points_from_the_vacuum_eV": {"r²SCAN+rVV10": [-5.57, -5.14]}, "atoms_around_the_adatom_A": "Ir 0.00 0.00 0.00; S 1.80 -1.04 0.36; S -2.18 -0.73 -0.40; S -0.46 2.26 -0.40; Mo -0.62 -1.67 -1.99; Mo 1.13 1.37 -1.99; Mo -2.08 1.20 -1.98; S 1.17 -0.67 -3.25; S -0.51 -3.55 -0.48; S 2.82 2.22 -0.48; Mo 2.87 -1.66 -1.83; S -0.47 2.18 -3.54; S -2.12 -0.68 -3.54"}}, "in_the_other_searches": {"rev-vdW-DF2": {"lowest site": {"place": "the site above Mo", "nearest_neighbours_A": "1 S at 2.23, 2 S at 2.26, 1 Mo at 2.67", "size_of_the_adatom's_moment_muB": 0.43}, "saddle of the easiest hop": {"nearest_neighbours_A": "1 S at 2.18, 1 S at 2.30, 1 Mo at 2.35", "size_of_the_adatom's_moment_muB": 0.33}}, "PBEsol": {"lowest site": {"place": "the site above Mo", "nearest_neighbours_A": "3 S at 2.22, 1 Mo at 2.66", "size_of_the_adatom's_moment_muB": 0.33}, "saddle of the easiest hop": {"nearest_neighbours_A": "1 S at 2.17, 1 S at 2.28, 1 Mo at 2.33", "size_of_the_adatom's_moment_muB": 0.32}}}, "clean_surface": {"band_edges_on_a_Γ_centred_3x3_mesh_from_the_vacuum_eV": {"r²SCAN+rVV10": [-5.96, -4.88], "HSE06+D3(BJ)": [-6.21, -4.76]}, "the_same_at_the_k_points_of_the_adatom's_runs,_which_can_miss_the_edges": {"r²SCAN+rVV10": [-5.96, -4.68], "HSE06+D3(BJ)": [-6.21, -4.53]}}, "free_atom": {"moment_muB": {"r²SCAN+rVV10": 3.0, "rev-vdW-DF2": 3.0, "PBEsol": 3.0, "HSE06+D3(BJ)": 3.0}}, "run_times": ["r²SCAN+rVV10 scan of a sheet's lattice constant in the DFT code (3 atoms): 13 s on 8 vCPUs (AMD EPYC).", "r²SCAN+rVV10 relaxation of a clean slab (48 atoms): 144 s on 16 vCPUs (AMD EPYC).", "search for sites and paths on the learned potential PET-MAD-S v1.6.0 (49 atoms): 98 s on 8 vCPUs (AMD EPYC).", "r²SCAN+rVV10 single points that steer the search in the DFT code, 8 runs (49 atoms): 99 to 355 s each on 16 vCPUs (AMD EPYC, AMD EPYC 9755, Intel Xeon).", "search for sites and paths on the learned potential PET-MAD-S v1.6.0, corrected to the DFT points so far, 10 runs (49 atoms): 135 to 597 s each on 8 vCPUs (AMD EPYC, Intel Xeon).", "r²SCAN+rVV10 points that settle a minimum, and its search for lower states, in the DFT code, 4 runs (49 atoms): 460 to 1,123 s each on 16 vCPUs (AMD EPYC, Intel Xeon).", "r²SCAN+rVV10 points that settle a saddle, and its search for lower states, in the DFT code, 2 runs (49 atoms): 320 to 714 s each on 16 vCPUs (AMD EPYC).", "r²SCAN+rVV10 single point of a clean slab, with the search for lower states, in the DFT code (48 atoms): 192 s on 16 vCPUs (AMD EPYC).", "r²SCAN+rVV10 states of a free atom in the DFT code (1 atoms): 242 s on 8 vCPUs (AMD EPYC).", "r²SCAN+rVV10 single point of a clean slab, for its band edges, in the DFT code (48 atoms): 10 s on 32 vCPUs (AMD EPYC).", "rev-vdW-DF2 scan of a sheet's lattice constant in the DFT code (3 atoms): 16 s on 8 vCPUs (AMD EPYC).", "rev-vdW-DF2 relaxation of a clean slab, 2 runs (48 atoms): 19 to 127 s each on 16 vCPUs (AMD EPYC 9755, Intel Xeon 6975P-C).", "rev-vdW-DF2 single point of a clean slab, with the search for lower states, in the DFT code (48 atoms): 40 s on 16 vCPUs (AMD EPYC).", "rev-vdW-DF2 states of a free atom in the DFT code (1 atoms): 164 s on 8 vCPUs (AMD EPYC).", "rev-vdW-DF2 points that settle a saddle, and its search for lower states, in the DFT code (49 atoms): 411 s on 16 vCPUs (Intel Xeon).", "rev-vdW-DF2 points that settle a minimum, and its search for lower states, in the DFT code, 3 runs (49 atoms): 161 to 339 s each on 16 vCPUs (AMD EPYC, Intel Xeon).", "rev-vdW-DF2 single points that steer the search in the DFT code, 4 runs (49 atoms): 104 to 252 s each on 16 vCPUs (AMD EPYC 9755, Intel Xeon 6975P-C, Intel Xeon Platinum 8375C).", "PBEsol scan of a sheet's lattice constant in the DFT code (3 atoms): 12 s on 8 vCPUs (AMD EPYC).", "PBEsol relaxation of a clean slab, 2 runs (48 atoms): 16 to 60 s each on 16 vCPUs (AMD EPYC 9755, Intel Xeon).", "PBEsol single point of a clean slab, with the search for lower states, in the DFT code (48 atoms): 49 s on 16 vCPUs (AMD EPYC 9755).", "PBEsol states of a free atom in the DFT code (1 atoms): 30 s on 8 vCPUs (AMD EPYC).", "PBEsol points that settle a saddle, and its search for lower states, in the DFT code (49 atoms): 109 s on 16 vCPUs (AMD EPYC).", "PBEsol points that settle a minimum, and its search for lower states, in the DFT code, 3 runs (49 atoms): 123 to 172 s each on 16 vCPUs (AMD EPYC).", "PBEsol single points that steer the search in the DFT code, 5 runs (49 atoms): 44 to 84 s each on 16 vCPUs (AMD EPYC, AMD EPYC 9755).", "HSE06+D3(BJ) single point of a clean slab, with the search for lower states, in the DFT code (48 atoms): 27 s on one H100.", "HSE06+D3(BJ) states of a free atom in the DFT code (1 atoms): 198 s on 8 vCPUs (AMD EPYC).", "HSE06+D3(BJ) single point of a clean slab, for its band edges, in the DFT code (48 atoms): 8 s on one H100.", "HSE06+D3(BJ) single points, with the search for lower states, in the DFT code (49 atoms): 68 s on one H100."]}